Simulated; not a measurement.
{"formula": "Na4ThW4O16", "space_group": "I4_1/a", "property": "Bader charges", "method": {"name": "r²SCAN, with Bader's analysis of the density", "program": "our DFT code", "known_error": "In our tests on over 100 crystals, our DFT code's and VASP's mean charges of an element differed by 0.01 e in the median, and by about 0.3 e at most, in perchlorates, where our DFT code's match a calculation with all the electrons."}, "notes": ["Sites are numbered by element in the order of the structure's list, and are given only where an element's atoms differ by 0.05 e or more.", "A Bader charge is not an oxidation state: in a salt it's usually smaller, and in an alloy it also counts how the atoms share the space.", "Our own script averages the atoms' charges, and gives any maximum of the density on a bond between two like atoms of a non-metal or metalloid to those atoms.", "The values leave out spin–orbit coupling.", "The remaining notes are on the crystal's structure and ground state.", "In a wide-gap oxide of Ti, V, Nb, Ta, Mo or W, the gap in r²SCAN is typically 0 to 15% below the measured edge of absorption, by our tests."], "structure": {"origin_choice": 2, "cell": {"a": 11.504, "c": 11.752}, "sites": [["Na", "16f", 0.1199, 0.0317, 0.3447], ["Th", "4a", 0, 0.25, 0.125], ["W", "16f", 0.0913, 0.0677, 0.8675], ["O", "16f", 0.0402, 0.4099, 0.7964], ["O", "16f", 0.0604, 0.3634, 0.2875], ["O", "16f", 0.0867, 0.4281, 0.0585], ["O", "16f", 0.1815, 0.4556, 0.4816]], "relaxed_in": "r²SCAN", "starting_structure": "a measured one from the Crystallography Open Database"}, "values": {"mean_charges_e": {"Na": 0.9, "Th": 2.91, "W": 2.96, "O": -1.15}, "charges_of_unlike_sites_e": {"O1": -1.07, "O2": -1.19, "O3": -1.22, "O4": -1.11}, "mean_basin_volumes_Å3": {"Na": 8.8, "Th": 16.8, "W": 10.9, "O": 16.7}}, "ground_state": {"method": "r²SCAN", "program": "our DFT code", "energy_above_hull_meV_per_atom": 0, "magnetic_order": "none"}, "notes_on_the_results": {"notes": ["The basins leave out 7% of the cell, where the density is under 0.001 electrons per bohr³."]}, "run_times": {"this_property": ["Our DFT code, r²SCAN single point with Bader charges (50 atoms, 4×4×4 k-mesh): 28 s on 16 vCPUs (AMD EPYC)."]}}